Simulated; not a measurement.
{"formula": "BeTe", "space_group": "F-43m", "property": "pair of antisites", "of": {"defect": "Be and Te on each other's sites", "charge": 0}, "method": {"name": "r²SCAN supercell, relaxed in a fixed cell", "program": "dft", "known_error": "It wasn't checked against measurement; in seven tests a larger cell changed it by up to 0.34 eV, and may change it by more where the two atoms aren't neighbours or leave their sites."}, "notes": ["Two nearby atoms of unlike elements, from among Be and Te, were exchanged in a supercell of 64 atoms that repeats every 11.3 Å, and all atoms were relaxed in the fixed cell.", "Only the neutral defect was calculated, though in a crystal with a gap a charged one may cost less.", "The values leave out spin–orbit coupling.", "The remaining notes are on the crystal's structure and ground state.", "The gap in r²SCAN is typically 20 to 30% too narrow, by our tests.", "With spin–orbit coupling a gap in r²SCAN is usually too narrow, so it needn't be nearer the real one than the gap without."], "structure": {"cell": {"a": 5.658}, "sites": [["Be", "4a", 0, 0, 0], ["Te", "4c", 0.25, 0.25, 0.25]], "relaxed_in": "r²SCAN", "starting_structure": "a calculated one from the Materials Project"}, "values": {"energy_to_exchange_two_nearby_atoms_eV": 9.86}, "ground_state": {"method": "r²SCAN", "program": "dft", "energy_above_hull_meV_per_atom": 0, "magnetic_order": "none"}, "notes_on_the_results": {"notes": ["The cheapest pair that stays exchanged is Be–Te (4.69 Å), whose exchange takes 9.86 eV.", "The mean distance to the atoms that were nearest to each site goes from 2.45 to 3.00 Å with Te on Be's site and from 2.45 to 2.56 Å with Be on Te's site. The distances that shorten by 0.4 Å or more, to under 3.6 Å, are 2 Te–Te from 4.00 to 3.58 Å, 3 Be–Te from 4.00 to 3.41 Å and 2 Be–Te from 4.00 to 3.56 Å. One Te atom moves by 0.9 Å.", "The crystal's gap in r²SCAN is 2.37 eV, and the swap leaves 4.0 electrons in it, about 0.8 eV above the valence band (from 0.5 to 1.0 eV in this cell), and 4.0 empty states in it, about 1.9 eV above the valence band. Further empty levels lie down to about 0.2 eV under the conduction band, and further filled levels lie up to about 0.2 eV above the valence band.", "A learned potential (PET-OMat) gave DFT its first guess, and found no other low minimum by pushing the atoms around this pair, leaving aside any in which it goes back. Be–Te (2.45 Å) doesn't count, since on relaxing one of the two atoms goes back to its own site."]}, "run_times": {"this_property": ["The learned potential PET-OMat, relaxations of a supercell with an antisite pair, 2 runs (64 atoms, 1 defect position): 30 to 52 s each on 16 vCPUs (AMD EPYC).", "r²SCAN relaxation in a fixed cell, 3 runs (64 atoms, 4 k-points): from 1.8 min (4 steps) to 2.4 min (16 steps) on 16 vCPUs (AMD EPYC), summing to 6.1 min.", "r²SCAN single point, 5 runs (64 atoms): from 51 s to 7.7 min (both of those: 4 k-points, spin-polarised) on 16 vCPUs (AMD EPYC), summing to 12 min.", "r²SCAN single point, 2 runs (2 atoms): 1 s (128 k-points) and 2 s (864 k-points) on 4 vCPUs (AMD EPYC).", "Together these used 5.1 vCPU-hours.", "Its runs, timed or not, include those on the perfect crystal."]}}